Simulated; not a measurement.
{"formula": "SrRuO3", "space_group": "Cmmm", "property": "Bader charges", "method": {"name": "r²SCAN, with Bader's analysis of the density", "program": "our DFT code", "known_error": "In our tests on over 100 crystals, our DFT code's and VASP's mean charges of an element differed by 0.01 e in the median, and by about 0.3 e at most, in perchlorates, where our DFT code's match a calculation with all the electrons."}, "notes": ["Sites are numbered by element in the order of the structure's list, and are given only where an element's atoms differ by 0.05 e or more.", "A Bader charge is not an oxidation state: in a salt it's usually smaller, and in an alloy it also counts how the atoms share the space.", "Our own script averages the atoms' charges, and gives any maximum of the density on a bond between two like atoms of a non-metal or metalloid to those atoms.", "Electrons between the atoms, as in an electride, count as an atom's unless the density has a maximum there.", "The remaining notes are on the crystal's structure and ground state.", "Without a U, r²SCAN can turn an insulating oxide or halide with moments into a metal.", "r²SCAN can give a metal moments that are too large, or that the real one lacks, and can choose the wrong order."], "caution": "The crystal's structure or ground state is in some doubt; see the notes after the results.", "structure": {"cell": {"a": 5.561, "b": 11.157, "c": 3.88}, "sites": [["Sr", "4i", 0, 0.1479, 0], ["Ru", "4j", 0, 0.3881, 0.5], ["O", "4f", 0.25, 0.25, 0.5], ["O", "4h", 0.2266, 0, 0.5], ["O", "4i", 0, 0.3728, 0]], "relaxed_in": "r²SCAN", "starting_structure": "a calculated one from the Alexandria database"}, "values": {"mean_charges_e": {"Sr": 1.62, "Ru": 1.76, "O": -1.13}, "charges_of_unlike_sites_e": {"O1": -1.24, "O2": -1.04, "O3": -1.1}, "mean_basin_volumes_Å3": {"Sr": 15.6, "Ru": 10.2, "O": 11.5}}, "ground_state": {"method": "r²SCAN", "program": "our DFT code", "energy_above_hull_meV_per_atom": 96, "magnetic_order": "antiferromagnetic"}, "notes_on_the_results": {"notes": ["The remaining notes are on the crystal's structure and ground state.", "The crystal lies 96 meV per atom above another structure of this formula, one from the Materials Project in space group Pnma.", "The ground state leaves out spin–orbit coupling, which is strong on Ru, and can change or remove the moments, and with them the order and any gap."]}, "run_times": {"this_property": ["Our DFT code, r²SCAN single point with Bader charges (20 atoms, 378 k-points, spin-polarised): 65 s on 16 vCPUs (AMD EPYC)."]}}